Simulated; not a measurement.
{"formula": "NbCrMnGa", "space_group": "F-43m", "property": "orbital make-up of the electronic states", "method": {"name": "r²SCAN, with Löwdin's projections of the states", "program": "our DFT code", "known_error": "In our tests on 61 crystals, our DFT code and VASP agreed within 0.05 eV on a centre and 1 point on a share nine times in ten, but another choice of orbitals often changes a share by 10 to 60% of itself, and typically moves a centre by 0.1 eV, or by 0.3 for an early metal's d and 0.7 for a metal's p."}, "notes": ["Our DFT code projects the states on free atoms' orbitals, made orthogonal by Löwdin's method, and our own script averages over energy, so counts and shares are approximate.", "A shell's centre is the mean energy of the middle 80% of its filled states, over all its element's atoms, and its marks are the means around their 10% and 90% points. Its count includes its share of the bonds, so a formally empty shell has one too.", "Energies are from the Fermi level, and states are counted down to −12 eV, or −17 for Nb 4d, Cr 3d, Ga 4s and Ga 4p. A shell may have gaps between its marks, so its centre is a mean and needn't be a level. Weight in a distant band can pull a mark far out, and the centre too.", "Densities of states are of both spins, and are converged to about 5%, except beside narrow peaks and in dips. Those at the Fermi level are averaged over about 0.1 eV, so beside a steep edge they take in its tail.", "The rest of the states lies in shells that aren't named, such as most elements' outer s, or in no orbital, as between the atoms. Most metals' empty p shells aren't projected on, so their neighbours' counts and shares take in part of that weight.", "The remaining notes are on the crystal's structure and ground state.", "r²SCAN puts the magnetic metals Cr, Fe and Co too low in energy beside many of their compounds, so one that has been made can seem unstable, most of all where that element is among its competing phases.", "r²SCAN can give a metal moments that are too large, or that the real one lacks, and can choose the wrong order."], "structure": {"cell": {"a": 6.044}, "sites": [["Nb", "4a", 0, 0, 0], ["Cr", "4c", 0.25, 0.25, 0.25], ["Mn", "4d", 0.75, 0.75, 0.75], ["Ga", "4b", 0.5, 0.5, 0.5]], "relaxed_in": "r²SCAN", "starting_structure": "a calculated one from the Open Quantum Materials Database"}, "values": {"filled_shells": {"Nb 4d": {"electrons_per_atom": 4.4, "centre_eV": -2.53, "lower_mark_eV": -5.1, "upper_mark_eV": -1.1}, "Cr 3d": {"electrons_per_atom": 5.1, "centre_eV": -2.2, "lower_mark_eV": -4.1, "upper_mark_eV": -1.0}, "Mn 3d": {"electrons_per_atom": 5.9, "centre_eV": -1.69, "lower_mark_eV": -3.5, "upper_mark_eV": -0.6}, "Ga 4s": {"electrons_per_atom": 1.1, "centre_eV": -7.54, "lower_mark_eV": -8.7, "upper_mark_eV": -3.5}, "Ga 4p": {"electrons_per_atom": 2.6, "centre_eV": -3.25, "lower_mark_eV": -5.1, "upper_mark_eV": -1.1}}, "states_at_the_fermi_level_per_eV_per_atom": 0.025, "mean_states_per_eV_per_atom_in_ranges_from_the_fermi_level": {"−1.5 to 0 eV": 0.98, "−0.3 to 0 eV": 0.21, "0 to 0.3 eV": 0.031, "0 to 1.5 eV": 0.73}, "shares_at_the_fermi_level_percent": {"Mn 3d": 69, "Cr 3d": 12, "Nb 4d": 12, "Ga 4p": 2, "Ga 4s": 1, "the rest": 4}, "states_at_the_fermi_level_per_eV_per_atom_of_its_element": {"Nb 4d": 0.012, "Cr 3d": 0.012, "Mn 3d": 0.069, "Ga 4s": 0.001, "Ga 4p": 0.002}}, "ground_state": {"method": "r²SCAN", "program": "our DFT code", "energy_above_hull_meV_per_atom": 126, "magnetic_order": "ferrimagnetic"}, "notes_on_the_results": {"notes": ["Within 1.5 eV of the Fermi level the density of states, per eV and atom and averaged over about 0.1 eV, is highest (2.00) at −1.20 eV. It stays above half of that from −2.08 to −0.83 eV, which reaches beyond those 1.5 eV. Within 1.5 eV of the Fermi level it is lowest (0.013) at +0.05 eV."]}, "run_times": {"this_property": ["Our DFT code, r²SCAN single point with density of states (4 atoms, 9×9×9 k-mesh, 19×19×19 k-mesh for the density of states, spin-polarised): 52 s on 4 vCPUs (AMD EPYC)."]}}